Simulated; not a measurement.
{"formula": "Tl4Zn3F10", "space_group": "I4/mmm", "property": "Bader charges", "method": {"name": "r²SCAN, with Bader's analysis of the density", "program": "our DFT code", "known_error": "In our tests on over 100 crystals, our DFT code's and VASP's mean charges of an element differed by 0.01 e in the median, and by about 0.3 e at most, in perchlorates, where our DFT code's match a calculation with all the electrons."}, "notes": ["A Bader charge is not an oxidation state: in a salt it's usually smaller, and in an alloy it also counts how the atoms share the space.", "Our own script averages the atoms' charges, and gives any maximum of the density on a bond between two like atoms of a non-metal or metalloid to those atoms.", "The values leave out spin–orbit coupling.", "The remaining notes are on the crystal's structure and ground state.", "Without spin–orbit coupling, the gap in r²SCAN of a halide of Tl or Pb is typically about 10% too narrow.", "With spin–orbit coupling a gap in r²SCAN is usually too narrow, so it needn't be nearer the real one than the gap without."], "structure": {"cell": {"a": 4.113, "c": 30.446}, "sites": [["Tl", "4e", 0, 0, 0.2967], ["Tl", "4e", 0, 0, 0.4322], ["Zn", "2a", 0, 0, 0], ["Zn", "4e", 0, 0, 0.1355], ["F", "4c", 0, 0.5, 0], ["F", "4e", 0, 0, 0.0677], ["F", "4e", 0, 0, 0.2008], ["F", "8g", 0, 0.5, 0.1359]], "relaxed_in": "r²SCAN", "starting_structure": "a calculated one from the Alexandria database"}, "values": {"mean_charges_e": {"Tl": 0.88, "Zn": 1.51, "F": -0.8}, "mean_basin_volumes_Å3": {"Tl": 25.9, "Zn": 8.5, "F": 12.9}}, "ground_state": {"method": "r²SCAN", "program": "our DFT code", "energy_above_hull_meV_per_atom": 0, "magnetic_order": "none"}, "run_times": {"this_property": ["Our DFT code, r²SCAN single point with Bader charges (17 atoms, 243 k-points): 30 s on 4 vCPUs (Intel Xeon)."]}}